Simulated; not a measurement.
{"formula": "Li2MgNpS4", "space_group": "P2/m", "property": "magnetic ordering temperature, exchange couplings and magnons", "method": {"name": "r²SCAN fit to collinear orders' energies, with a classical Monte Carlo", "program": "The DFT code and UppASD 6.0.2", "known_error": "Our tests had too few crystals with such spins to give its error."}, "notes": ["These values belong to the calculated collinear order, which may well not be the real one, and another order would have others.", "The couplings are from the energies of collinear orders, with the relaxed crystal held. 20 runs were made, in cells of up to 32 atoms. The k-meshes have 24 to 36 points.", "The Curie–Weiss temperature is much rougher than an ordering temperature, and can have the wrong sign where couplings compete.", "With the same couplings, quantum spins S would have mean-field and Curie–Weiss temperatures (S + 1)/S times as large as these classical ones.", "The remaining notes are on the crystal's structure and ground state.", "A partly filled 5f shell has several states in r²SCAN, and a calculation can end in one that is up to 0.1 eV per atom above the lowest, with another gap and another ranking of the magnetic orders.", "The ground state's moments on neptunium are the spins alone, without the orbital moments that spin–orbit coupling brings. The real moments on neptunium, and their order, may be quite different, or they may vanish.", "r²SCAN puts the filled 5f levels of neptunium too high and the empty ones too low, so the real gap may be much wider than r²SCAN's.", "r²SCAN can choose the wrong magnetic order, or give one to a crystal that really has none."], "caution": "Some of these results are doubtful; see the notes after them.", "structure": {"cell": {"a": 6.502, "b": 3.869, "c": 6.497, "beta": 108.89}, "sites": [["Li", "1a", 0, 0, 0], ["Li", "1e", 0.5, 0.5, 0], ["Mg", "1f", 0, 0.5, 0.5], ["Np", "1g", 0.5, 0, 0.5], ["S", "2m", 0.2404, 0, 0.7394], ["S", "2n", 0.2475, 0.5, 0.2492]], "relaxed_in": "r²SCAN", "starting_structure": "a calculated one from the Alexandria database"}, "values": {"neel_temperature_K": null}, "ground_state": {"method": "r²SCAN", "program": "dft", "energy_above_hull_meV_per_atom": 5, "magnetic_order": "antiferromagnetic"}, "notes_on_the_results": {"notes": ["Because of the f moments of Np, none of the figures below is given as a value.", "They are fitted to E = −Σ J e·e over pairs of unit vectors, so a positive J favours parallel spins. There are 7 couplings, out to 7.7 Å, which take in those of longer bonds. Of the couplings, 3 are too small to tell from none, and taken as none. The fit misses the energies by 0.17 meV per spin, where those energies span 4.6 meV per spin. So large a misfit could hide weak couplings that matter, so the results are rough. The spins are Np 3.0 μB, by the orders' net moments. Spin–orbit coupling is left out, and the functional describes the f moments of Np badly, so what follows may be far from the truth.", "The chief couplings in meV, each with the first atom's number of such neighbours and how their spins lie: Np–Np +1.69 (2 at 3.87 Å, parallel), −0.19 (2 at 7.56 Å, parallel), −0.17 (4 at 7.56 Å, opposed), −0.09 (4 at 7.56 Å, opposed).", "All of one atom's couplings add up to: Np +4.02 meV. In such a sum each counts as positive where it favours this order. In the model, parallel spins lie 1.0 meV per spin above this order, with the structure held.", "Cooled in UppASD, the model ends in a spiral or canted state, 0.06 meV per spin below this order. That gain is 3.0% of the cooled state's energy. In that state the Np–Np pairs at 7.56 Å that are parallel in this order have a mean cosine of −0.38, and the Np–Np pairs at 7.56 Å that are opposed in this order have a mean cosine of −0.50. The gain is under twice what the fit misses its own energies by, so it doesn't show which state is really lower.", "In a classical Monte Carlo (UppASD) the cooled state orders at 6.9 K, against 16 K in mean field. That state isn't the collinear order that was calculated. The Curie–Weiss temperature is +7.7 K for these classical spins."]}, "run_times": {"this_property": ["r²SCAN single point, 14 runs (16 atoms, spin-polarised): from 67 s (32 k-points) to 6.0 min (36 k-points) on 4 vCPUs (Intel Xeon), summing to 39 min.", "r²SCAN single point, 6 runs (32 atoms, 24 k-points, spin-polarised): 65 s to 1.8 min each on 16 vCPUs, summing to 9.1 min.", "UppASD, classical Heisenberg Monte Carlo temperature scan with the model's ground state (2 spins and 12 couplings per cell, supercells of some thousands of spins): 31 s on 16 vCPUs (Intel Xeon).", "Together these used 5.2 vCPU-hours."]}}